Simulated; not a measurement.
{"formula": "KCuCrF6", "space_group": "Pnma", "property": "magnetic ground state among collinear orders", "method": {"name": "r²SCAN+U (U = 3 eV on Cu and 1 eV on Cr)", "program": "dft", "known_error": "On oxides and halides with a U in our tests, it told rightly whether a magnet has a net moment or is an antiferromagnet in 158 of 184, missed measured ordered moments by 0.3 μB on average, and gave an order to 10 of 11 that really have none. Its competing phases and elements may have used any of our builds. Put on one zero, their energies agreed within 0.13 meV per atom in nine of ten, but about one magnetic run in fifty ended in another state."}, "notes": ["The moments are spins alone, and a site's is that within a sphere whose radius is about 0.4 of its atom's shortest bond.", "A label such as F2 counts that element's sites, in the structure's order.", "A measured crystal that otherwise matches it is reported with a distortion to a lower symmetry, which the calculated one lacks.", "In our tests on five chlorides and bromides, the gap in r²SCAN with a U was up to 1.5 eV too narrow. We have tested no fluoride, whose gap may be several eV too narrow."], "caution": "Some of these results are doubtful; see the notes after them.", "values": {"magnetic_order": "antiferromagnetic", "kind_of_order_is_decided_in_this_method": true, "net_moment_μB_per_formula_unit": 0.0, "site_moments_μB": {"Cu": [0.81, -0.81], "Cr": [2.39, -2.39], "F2": [0.09, -0.09, 0.0]}, "list_of_orders": [{"order": "the ground state's order (spins opposed in half of the Cu–Cu pairs at 3.37 Å, all of the Cr–Cu pairs at 3.40 Å and none of the Cr–Cr pairs at 3.64 Å)", "energy_meV_per_magnetic_atom": -9.3}, {"order": "Cr opposed to Cu (spins opposed in none of the Cu–Cu pairs at 3.37 Å, all of the Cr–Cu pairs at 3.40 Å and none of the Cr–Cr pairs at 3.64 Å)", "energy_meV_per_magnetic_atom": -8.8}, {"order": "spins opposed in half of the Cu–Cu pairs at 3.37 Å, 3/4 of the Cr–Cu pairs at 3.40 Å and half of the Cr–Cr pairs at 3.64 Å", "energy_meV_per_magnetic_atom": -7.9}, {"order": "spins opposed in half of the Cu–Cu pairs at 3.37 Å, half of the Cr–Cu pairs at 3.40 Å and all of the Cr–Cr pairs at 3.64 Å", "energy_meV_per_magnetic_atom": -6.7}, {"order": "parallel spins", "energy_meV_per_magnetic_atom": 0}]}, "structure": {"cell": {"a": 6.718, "b": 7.279, "c": 9.881}, "sites": [["K", "4c", 0.0009, 0.25, 0.3866], ["Cu", "4c", 0.1767, 0.25, 0.7364], ["Cr", "4a", 0, 0, 0], ["F", "4c", 0.0866, 0.25, 0.0211], ["F", "4c", 0.417, 0.25, 0.833], ["F", "8d", 0.1127, 0.5044, 0.8234], ["F", "8d", 0.2484, 0.067, 0.5721]], "relaxed_in": "r²SCAN+U (U = 3 eV on Cu and 1 eV on Cr)", "starting_structure": "a measured one from the Crystallography Open Database"}, "ground_state": {"method": "r²SCAN+U", "program": "dft", "energy_above_hull_meV_per_atom": 0}, "notes_on_the_results": {"notes": ["By their coarse meshes of k-points, the list's energies can be several meV off.", "The crystal's relaxation began in space group P2_1/c with 36 atoms in the primitive cell, and ended within 0.03 Å of the higher symmetry of space group Pnma.", "Spins are opposed in half of the Cu–Cu pairs at 3.37 Å and in all of the Cr–Cu pairs at 3.39 Å. The pairs that F bridges at over 140° are Cr–F–Cr at 3.64 Å (142°), all parallel.", "This is the lowest state found from 24 collinear starts. The list's distances and energies, per Cu or Cr atom, are from rougher runs with fewer k-points, on the structure relaxed from parallel spins. With the two compared states relaxed and with the full k-points, this state lies 9.7 meV per Cu or Cr atom below parallel spins. The list leaves out further states, from −7.4 up.", "The electrons with a U may settle in several states, and this is the lowest that a search found in this cell."]}}